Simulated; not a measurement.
{"material": "amorphous Ge₃₀Ga₉Te₃₁Se₃₀", "family": "selector and phase-change alloys", "design": {"base": "Ge", "second": "Te", "second_percent": 31, "third": "Se", "third_percent": 30, "fourth": "Ga", "fourth_percent": 9}, "nominal_atomic_percent": {"Ga": 9.0, "Ge": 30.0, "Se": 30.0, "Te": 31.0}, "method": "A learned potential (a NEP) cooled 6 melts of about 100 atoms (starting temperature 1200 K) at 0.7 K/ps, under 0.3 GPa, and another, PET-MAD, annealed them. r²SCAN+rVV10 then relaxed each glass's atoms and volume at 0 K. The melts were cooled under a load, which was chosen to bring six trial glasses near their measured densities. So fast a quench leaves more disorder than a real glass has, and the composition may really crystallise or unmix. VASP then calculated the cells in r²SCAN+rVV10 at one k-point, without spin. A cell counts as relaxed if no force is over 0.15 eV/Å. A learned potential proposes how the ions follow a strain or a field, and directions in which it slides are pinned. That can leave one cell's modulus a fifth too high. The moduli are Voigt's averages, an upper bound. Neighbours are counted within 0.4 Å of the sum of their covalent radii but not across four-membered rings, and their means are over the atoms. The mean bond length averages each kind of bond's median. The formation energy is from the elements' crystals and molecules, whose runs had their own cutoff and k-meshes, with no correction. The electrons' responses are plain r²SCAN's. The spectrum is of independent electrons on a finer mesh, with the empty bands raised by HSE06's shift. Tauc's line is fitted where α is 100,000 to 400,000 per cm. The index is at 1550 nm, from that spectrum alone. The index leaves out the defects' absorption, below the Tauc gap or under 0.25 eV in r²SCAN. A nearly gapless cell's index can be a fifth from the others'.", "check_against_measurements": {"summary": "Against measurements on chalcogenide films and glasses, this method's mean error, and its root-mean-square error in a change, were: density 3% low and 4% (32 cases, and 1 with no value); Young's modulus 14% low and 20% (32 cases); index 7% high and 11% (18 cases); dielectric constant κ 4% high and 24% (8 cases, and 2 with no value); Tauc gap 22% low and 29% (27 cases). Over amorphous materials of all sorts, they were 1% high and 2% for 50 bond lengths, and 1% high and 13% for 53 coordination numbers. Between like materials the Tauc gap did no better than predicting no change. There were too few cases to judge dielectric constant κ. No formation energy or thermal conductivity was compared.", "properties": {"density": {"bar": "met", "least_change_taken_as_resolved": "10%"}, "Young's modulus": {"bar": "missed, with an error in a change of 20%, against a bar of 13% and 44% for predicting no change", "least_change_taken_as_resolved": "22%"}, "refractive index": {"bar": "missed, with an error in a change of 11%, against a bar of 3.5% and 22% for predicting no change", "least_change_taken_as_resolved": "13%"}, "mean bond length": {"bar": "missed, with an error in a change of 2.7% among films, against a bar of 2% and 22% for predicting no change", "least_change_taken_as_resolved": "4%"}, "mean coordination number": {"bar": "missed, with an error in a change of 13% (15% among films), against a bar of 10% and 69% for predicting no change", "least_change_taken_as_resolved": "17%"}}, "failed": {"Tauc gap, between like materials": "an error in a change of 29%, against a bar of 9% and 24% for predicting no change"}}, "remarks": ["Tauc's line is fitted to the cells' mean r²SCAN spectrum of independent electrons, raised by that much, where α is 100,000 to 400,000 cm⁻¹."], "density_g_per_cm3": {"mean": 5.0, "standard_error": 0.032, "cells": 6}, "youngs_modulus_gpa": {"mean": 24.482, "standard_error": 1.509, "cells": 6}, "refractive_index": {"mean": 3.556, "standard_error": 0.065, "cells": 4}, "static_dielectric_constant": {"mean": 19.142, "standard_error": 0.698, "cells": 4}, "tauc_gap_ev": {"mean": 0.765, "standard_error": 0.066, "cells": 4}, "mean_coordination": {"mean": 2.858, "standard_error": 0.009, "cells": 6}, "mean_bond_length_angstrom": {"mean": 2.543, "standard_error": 0.004, "cells": 6}, "formation_energy_ev_per_atom": {"mean": -0.148, "standard_error": 0.004, "cells": 6}, "reuss_lower_bound_on_youngs_modulus_gpa": 22.382, "neighbours": {"Ga": {"Ge": {"number": 0.074, "median_distance_angstrom": 2.461}, "Se": {"number": 2.463, "median_distance_angstrom": 2.434}, "Te": {"number": 1.463, "median_distance_angstrom": 2.641}}, "Ge": {"Ga": {"number": 0.022, "median_distance_angstrom": 2.461}, "Ge": {"number": 0.335, "median_distance_angstrom": 2.542}, "Se": {"number": 1.575, "median_distance_angstrom": 2.421}, "Te": {"number": 1.637, "median_distance_angstrom": 2.656}}, "Se": {"Ga": {"number": 0.743, "median_distance_angstrom": 2.434}, "Ge": {"number": 1.575, "median_distance_angstrom": 2.421}}, "Te": {"Ga": {"number": 0.427, "median_distance_angstrom": 2.641}, "Ge": {"number": 1.584, "median_distance_angstrom": 2.656}, "Te": {"number": 0.314, "median_distance_angstrom": 2.822}}}, "spectrum": {"note": "Near and below the gap it includes the defect states that so fast a quench leaves.", "photon_energy_ev": [0.3, 0.8, 1.3, 1.8, 2.3, 2.8, 3.3, 3.8], "epsilon_2": [0.0, 0.869, 3.515, 6.174, 7.816, 9.002, 9.875, 10.463]}, "notes_on_the_results": {"remarks": ["HSE06's highest filled and lowest empty levels at Γ, which may be a defect's, lie 0.95, 0.68, 0.87, 0.97 eV apart in the cells. It puts the six levels on each side of the gap 0.38 eV further apart, on average, than r²SCAN does.", "The cells' own indices are 3.363, 3.634, 3.570, 3.665, and those cells' mean density is 4.980 g/cm³.", "These cells' mean spectrum absorbs at the index's wavelength (α is about 10,000 cm⁻¹), so that figure is the real part."]}, "run_times": ["melt and quench on a learned NEP in LAMMPS, and an anneal on PET-MAD-S 1.6, 6 runs (96 to 101 atoms): 1,000 to 1,502 s each on 4 vCPUs (AMD EPYC).", "r²SCAN+rVV10 relaxation in VASP, 6 runs (96 to 101 atoms): 448 to 1,164 s each on 16 vCPUs (AMD EPYC).", "r²SCAN response to a field in VASP, 4 runs (96 to 101 atoms): 1,005 to 2,449 s each on 16 vCPUs (AMD EPYC, Intel Xeon).", "r²SCAN+rVV10 force constants in VASP, 4 runs (96 to 101 atoms): 527 to 1,086 s each on 16 vCPUs (AMD EPYC, Intel Xeon).", "r²SCAN+rVV10 elastic constants in VASP, 6 runs (96 to 101 atoms): 688 to 1,196 s each on 16 vCPUs (AMD EPYC).", "HSE06 levels in VASP, 4 runs (96 to 101 atoms): 194 to 256 s each on 16 vCPUs (AMD EPYC).", "r²SCAN optical spectrum in VASP, 4 runs (96 to 101 atoms): 565 to 802 s each on 16 vCPUs (AMD EPYC)."]}